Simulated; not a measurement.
{"formula": "TaNbAu4", "space_group": "Cmmm", "property": "orbital make-up of the electronic states", "method": {"name": "r²SCAN, with Löwdin's projections of the states", "program": "our DFT code", "known_error": "In our tests on 61 crystals, our DFT code and VASP agreed within 0.05 eV on a centre and 1 point on a share nine times in ten, but another choice of orbitals often changes a share by 10 to 60% of itself, and typically moves a centre by 0.1 eV, or by 0.3 for an early metal's d and 0.7 for a metal's p."}, "notes": ["Our DFT code projects the states on free atoms' orbitals, made orthogonal by Löwdin's method, and our own script averages over energy, so counts and shares are approximate.", "A shell's centre is the mean energy of the middle 80% of its filled states, over all its element's atoms, and its marks are the means around their 10% and 90% points. Its count includes its share of the bonds, so a formally empty shell has one too.", "Energies are from the Fermi level, and states are counted down to −12 eV, or −17 for Ta 5d and Nb 4d. A shell may have gaps between its marks, so its centre is a mean and needn't be a level. Weight in a distant band can pull a mark far out, and the centre too.", "Densities of states are of both spins, and are converged to about 5%, except beside narrow peaks and in dips. Those at the Fermi level are averaged over about 0.1 eV, so beside a steep edge they take in its tail.", "The rest of the states lies in shells that aren't named, such as most elements' outer s, or in no orbital, as between the atoms. Most metals' empty p shells aren't projected on, so their neighbours' counts and shares take in part of that weight.", "These states are calculated without spin–orbit coupling, which would split Au 5d and Ta 5d."], "values": {"filled_shells": {"Ta 5d": {"electrons_per_atom": 4.0, "centre_eV": -2.54, "lower_mark_eV": -6.1, "upper_mark_eV": -0.3}, "Nb 4d": {"electrons_per_atom": 4.4, "centre_eV": -2.37, "lower_mark_eV": -6.1, "upper_mark_eV": -0.3}, "Au 5d": {"electrons_per_atom": 9.6, "centre_eV": -4.98, "lower_mark_eV": -6.7, "upper_mark_eV": -3.0}}, "states_at_the_fermi_level_per_eV_per_atom": 0.58, "mean_states_per_eV_per_atom_in_ranges_from_the_fermi_level": {"−1.5 to 0 eV": 0.67, "−0.3 to 0 eV": 0.67, "0 to 0.3 eV": 0.5, "0 to 1.5 eV": 0.53}, "shares_at_the_fermi_level_percent": {"Nb 4d": 33, "Ta 5d": 29, "Au 5d": 15, "the rest": 23}, "states_at_the_fermi_level_per_eV_per_atom_of_its_element": {"Ta 5d": 1.01, "Nb 4d": 1.14, "Au 5d": 0.13}}, "structure": {"cell": {"a": 4.138, "b": 12.237, "c": 4.133}, "sites": [["Ta", "2a", 0, 0, 0], ["Nb", "2c", 0.5, 0, 0.5], ["Au", "4i", 0, 0.3381, 0], ["Au", "4j", 0, 0.1621, 0.5]], "relaxed_in": "r²SCAN", "starting_structure": "a calculated one from the Alexandria database"}, "ground_state": {"method": "r²SCAN", "program": "our DFT code", "energy_above_hull_meV_per_atom": 15, "magnetic_order": "none"}, "notes_on_the_results": {"notes": ["Within 1.5 eV of the Fermi level the density of states, per eV and atom and averaged over about 0.1 eV, is highest (0.86) at −0.45 eV. It stays above half of that from −2.08 to +1.48 eV, which reaches beyond those 1.5 eV. Within 1.5 eV of the Fermi level it is lowest (0.39) at the upper end of that range."]}, "run_times": {"this_property": ["Our DFT code, r²SCAN single point with density of states (6 atoms, 9×9×9 k-mesh, 4,624-point k-mesh for the density of states): 23 s on 16 vCPUs (AMD EPYC)."]}}